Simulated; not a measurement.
{"formula": "LaIrAl11", "space_group": "C2/m", "property": "relaxed structure and formation energy", "method": {"name": "r²SCAN", "program": "dft", "known_error": "On alloys and other crystals with few anions or none in our tests, it missed measured formation enthalpies by 0.05 eV per atom and volumes by 1.5% on average. Its competing phases and elements may have used any of our builds. Put on one zero, their energies agreed within 0.13 meV per atom in nine of ten, but about one magnetic run in fifty ended in another state."}, "notes": ["A learned potential took the relaxation's first steps, and DFT finished it. No distortion of lower symmetry was looked for, except any that an order of spins or orbitals brings, so the crystal may be unstable against one.", "The values with spin–orbit coupling rest on a further run, with no atom moved. All the others leave it out.", "The hull is built from a list of measured and predicted phases of these elements, in the same method. Most of those were relaxed by a learned potential and then loosely by DFT, which in a few left the potential's cell as it was.", "In our tests the cohesive energies of 22 transition metals missed by 0.4 eV per atom on average, and a compound carries its elements' errors in proportion.", "The states at the Fermi level are averaged over about 0.1 eV.", "A label such as Al1 counts that element's sites, in the structure's order.", "The formation energy is relative to double hcp La, fcc Ir and fcc Al.", "Our list of phases has no other structure of this formula, so none was compared."], "structure": {"cell": {"a": 5.185, "b": 12.668, "c": 7.233, "beta": 110.4}, "sites": [["La", "2a", 0, 0, 0], ["Ir", "2d", 0, 0.5, 0.5], ["Al", "2c", 0, 0, 0.5], ["Al", "4e", 0.25, 0.25, 0], ["Al", "8j", 0.1114, 0.3893, 0.2321], ["Al", "8j", 0.1837, 0.175, 0.3597]], "relaxed_in": "r²SCAN", "before_relaxation": {"source": "a calculated one from the Alexandria database", "space_group": "C2/m", "cell": {"a": 5.232, "b": 12.702, "c": 7.285, "beta": 109.9}, "sites": [["La", "2a", 0, 0, 0], ["Ir", "2d", 0, 0.5, 0.5], ["Al", "2c", 0, 0, 0.5], ["Al", "4e", 0.25, 0.25, 0], ["Al", "8j", 0.1117, 0.3895, 0.2309], ["Al", "8j", 0.1845, 0.1749, 0.3597]]}}, "values": {"formation_energy_eV_per_atom": -0.342, "energy_above_hull_meV_per_atom": 42, "cohesive_energy_eV_per_atom": 4.23, "band_gap_eV": 0.0, "states_at_fermi_level_per_eV_per_atom": 0.37, "unenhanced_sommerfeld_coefficient_mJ_per_K2_per_mol_of_atoms": 0.87, "density_g_per_cm3": 4.68, "volume_Å3_per_atom": 17.13, "magnetic_order": "none", "formation_energy_with_spin_orbit_eV_per_atom": -0.339, "band_gap_with_spin_orbit_eV": 0.0, "states_at_fermi_level_with_spin_orbit_per_eV_per_atom": 0.37, "dimensions_of_bonding": 3, "is_polar": false, "nearest_neighbours_Å": {"Al–Al": 2.59, "Ir–Al": 2.59, "La–Al": 3.3}, "neighbours": {"La": "18 Al at 3.30 to 3.62 Å and 2 Ir at 3.64 Å", "Ir": "10 Al (2 at 2.59, 4 at 2.61 and 4 at 2.73 Å) and 2 La at 3.64 Å [icosahedron]", "Al1": "2 Ir at 2.59 Å, 8 Al (4 at 2.66 and 4 at 2.74 Å) and 2 La at 3.62 Å [icosahedron]", "Al2": "10 Al at 2.59 to 2.94 Å and 2 La at 3.42 Å [icosahedron]", "Al3": "1 Ir at 2.61 Å, 9 Al at 2.66 to 3.15 Å and 2 La at 3.34 and 3.35 Å [distorted icosahedron]", "Al4": "12 Al at 2.69 to 3.23 Å, 1 Ir at 2.73 Å and 1 La at 3.30 Å"}, "lowest_mixture_of_other_formulas": [{"formula": "LaIr2Al10", "space_group": "Cmcm", "share_of_atoms": 0.5, "formation_energy_eV_per_atom": -0.619, "structure_is_by_analogy": true}, {"formula": "Al", "share_of_atoms": 0.321}, {"formula": "La3Al11", "space_group": "Immm", "share_of_atoms": 0.179, "formation_energy_eV_per_atom": -0.414, "structure_is_from": "the Materials Project"}], "energy_above_that_mixture_meV_per_atom": 42}, "notes_on_the_results": {"notes": ["No moments survive from a start with parallel spins."]}, "run_times": {"relaxation_and_ground_state": ["The learned potential PET-MAD, first guess at the structure, which DFT may not use (13 atoms): 15 s on 4 vCPUs (AMD EPYC).", "r²SCAN single point, 2 runs (13 atoms): 12 s (160 k-points, light settings) and 16 s (48 k-points, spin-polarised) on 4 vCPUs (AMD EPYC).", "r²SCAN single point, 2 runs (13 atoms): 8 s (160 k-points, spin-polarised, light settings) and 11 s (450 k-points) on 16 vCPUs (AMD EPYC).", "r²SCAN relaxation, 2 runs (13 atoms): 15 s (192 k-points, 8 steps) and 17 s (450 k-points, 5 steps) on 16 vCPUs (AMD EPYC).", "r²SCAN single point with band energies (13 atoms, 240 k-points, bands at 330 k-points): 12 s on 16 vCPUs (AMD EPYC).", "r²SCAN single point with density of states (13 atoms, 96 k-points, 768-point k-mesh for the density of states): 9 s on 16 vCPUs (AMD EPYC).", "r²SCAN+SOC single point with density of states (13 atoms, 96 k-points, 768-point k-mesh for the density of states): 23 s on 16 vCPUs (AMD EPYC).", "Together these used 28 vCPU-minutes."]}}